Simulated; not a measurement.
{"property": "XPS core-level shifts at a defect", "host": "monoclinic ZrO₂", "formula": "ZrO2", "space_group": "P2_1/c", "defect": "Ta on a site of Zr next to a vacancy of O", "symbol": "Ta_Zr–v_O(-3)", "charge": -3, "series": ["Core-level shifts of Ta in monoclinic ZrO₂", "Core-level shifts of the host's atoms around a guest on a site of Zr next to a vacancy of O in monoclinic ZrO₂"], "method": "Every value is calculated by DFT, and not measured, in the plane-wave PAW program VASP 6.6.1. The cell has 144 sites, on a lattice from r²SCAN in our DFT code, with one mean-value k-point, a cutoff of 410 eV and the PAW files O, Ta_pv and Zr_sv. The start is the lowest state of this charge in an earlier search of many sites, shapes and spins, in r²SCAN and HSE06. Its relaxation is in the meta-GGA r²SCAN, as a closed shell. That state's bonds, charges and core levels are used to choose at most three atoms, within 5.5 Å of the defect. On that structure, r²SCAN, the screened hybrid HSE06 and the GGA PBEsol give each one's binding energy as the difference of two total energies (ΔSCF), without and with a whole core hole. Its electron leaves the cell, the valence electrons relax, and the atoms and the other core electrons are held. The hole has no spin, and there is no spin–orbit coupling. Such an energy holds a constant of the PAW file, so only its shift is given, from a reference in the same supercell. Our own code aligns each cell with the perfect one by its far atoms' core levels, and takes out the potential of a charged defect's images, as Kumagai and Oba's point charges (Phys. Rev. B 89, 195205) in the crystal's calculated static permittivity. Bader charges are from critic2, with the smooth valence density summed in the whole density's basins, so they can differ from all-electron ones. The warm-ups start from neutral atoms' density, which in a charged cell draws a harmless warning from VASP's mixer (BRMIX).", "definitions": "A positive shift is to a higher binding energy. It's that between two peaks of one sample, with one Fermi level, in the limit of few defects. A defect that moves the Fermi level also moves all the peaks together, which isn't counted. A charged defect's own potential is counted, with no screening by free carriers or by a nearby defect of the other sign. The initial-state part is from the Kohn–Sham core level in the ground state, and the screening part is the rest, which is negative where the electrons screen the hole better than at the reference. The final state is the one that an SCF with a closed shell reached, and there are no satellites, widths or intensities. Few atoms lie beside a dilute defect, so a shift doesn't show that its peak could be seen. A small v is a vacancy.", "lab_check": "This method missed its lab check, whose mark was a mean miss of 25%. On 36 shifts of a host's atom with one or two known bonds changed, r²SCAN's mean miss was 0.63 eV, or 56% of the measured shifts' mean size (59% in HSE06 and 52% in PBEsol). Of the 34 that were measured at 0.3 eV or more, it gave 33 the right sign and 1 almost no shift, but it gave the smaller shift of Si–H in silicon the wrong sign. All are lines of O, C, Si, Ge or As, so no metal's line was checked, and none was measured at a lone defect in a bulk crystal. They are of the same bond at a surface, at an interface or in a film, where its strain, screening and charge differ. Our shift was too large in 13 of the 14 where our defect was charged (mostly O–H), and too small in 15 of the 22 where it was neutral. On 6 shifts between two forms of a guest, mostly in heavily doped or implanted samples, r²SCAN's mean miss was 2.55 eV (89%), with every sign right. Most of that miss is from two shifts in SiO₂ between forms of opposite charge, which it made about 2.5 times too large.", "known_error": "In our tests in r²SCAN, a cell about twice as large moved 35 shifts at 16 charged defects by a mean 0.02 eV (1.5% of their mean size) and at most 0.08, and 12 shifts at 6 neutral ones by a mean 0.04 eV (6%) and at most 0.15, at a deep defect in silicon. A cutoff of 600 eV with harder PAW files for the light elements moved 20 shifts by a mean 0.01 eV (0.7%). Like atoms' core levels in the perfect cells differ by up to 0.04 eV, and mostly by under 0.01, so a shift of under 0.1 eV means little. Searching 61 defects again, with three times the random moves, found a lower state at 7 of their 183 stable charges (4%).", "notes": ["In our test on one pair of gas molecules, the frozen core of this PAW file for Ta made the Ta 4f shift 16% larger than all-electron ΔSCF's in PySCF."], "lines": [{"line": "Ta 4f", "atom": "Ta1", "which": "the defect's own Ta", "neighbours_in_r²SCAN": "4 O at 2.03 to 2.17 Å and 2 Zr at 2.77 to 2.83 Å", "Bader_charge_in_r²SCAN_e": 1.22, "against": "the line of Ta_Zr(+1) in the same crystal", "note": "With the hole the far atoms feel only part of the charge that they do of a hole in the perfect crystal (68% in r²SCAN, 70% in HSE06 and 67% in PBEsol). So some charge may have fallen towards that hole, or another final state may lie close by, and this shift is less sure.", "shift_eV": {"r²SCAN": -5.06, "HSE06": -5.56, "PBEsol": -4.46}, "agreement_between_methods": "The three methods agree on the sign. They span 1.10 eV, or 22% of their mean size.", "parts_in_r²SCAN_eV": {"initial_state": -4.11, "screening": -0.95}, "alignment_and_images_included_in_r²SCAN_eV": -0.66, "reference_sites_in_r²SCAN": [{"neighbours": "7 O at 1.94 to 2.22 Å", "Bader_charge_e": 2.94}]}, {"line": "O 1s", "atom": "O6", "which": "the O whose bonds the defect changes most, or one of several such, which is on or near a site of its own, 2.1 Å from the nearest part of the defect", "neighbours_in_r²SCAN": "3 Zr at 2.07 to 2.29 Å and 1 Ta at 2.15 Å", "Bader_charge_in_r²SCAN_e": -1.36, "against": "the line of O on the same kind of site in the perfect crystal", "shift_eV": {"r²SCAN": -0.69, "HSE06": -0.8, "PBEsol": -0.56}, "shift_from_the_mean_line_of_all_its_sites_eV": {"r²SCAN": -0.46, "HSE06": -0.56, "PBEsol": -0.34}, "agreement_between_methods": "The three methods agree on the sign. They span 0.24 eV, or 35% of their mean size.", "parts_in_r²SCAN_eV": {"initial_state": -0.5, "screening": -0.19}, "alignment_and_images_included_in_r²SCAN_eV": -0.55, "reference_sites_in_r²SCAN": [{"is_this_atom's": true, "share": 0.5, "neighbours": "4 Zr at 2.15 to 2.27 Å", "Bader_charge_e": -1.36, "shift_from_the_mean_eV": 0.22}, {"share": 0.5, "neighbours": "3 Zr at 2.05 to 2.16 Å", "Bader_charge_e": -1.3, "shift_from_the_mean_eV": -0.22}]}, {"line": "Zr 3d", "atom": "Zr2", "which": "the Zr whose bonds the defect changes most, or one of several such, which is on or near a site of its own, 1.9 Å from the nearest part of the defect", "neighbours_in_r²SCAN": "6 O at 2.14 to 2.53 Å and 1 Ta at 2.77 Å", "Bader_charge_in_r²SCAN_e": 1.93, "against": "the line of Zr in the perfect crystal", "note": "With the hole the far atoms feel only part of the charge that they do of a hole in the perfect crystal (55% in r²SCAN, 59% in HSE06 and 53% in PBEsol). So some charge may have fallen towards that hole, or another final state may lie close by, and this shift is less sure.", "shift_eV": {"r²SCAN": -3.19, "HSE06": -3.48, "PBEsol": -2.83}, "agreement_between_methods": "The three methods agree on the sign. They span 0.65 eV, or 21% of their mean size.", "parts_in_r²SCAN_eV": {"initial_state": -2.0, "screening": -1.19}, "alignment_and_images_included_in_r²SCAN_eV": -0.55, "reference_sites_in_r²SCAN": [{"neighbours": "7 O at 2.05 to 2.27 Å", "Bader_charge_e": 2.66}]}], "structure_in_r²SCAN": {"shape": "One Ta lies 0.64 Å from a 7-fold site of Zr, with 4 O at 2.03 to 2.17 Å and 2 Zr at 2.77 to 2.83 Å. A 3-fold site of O is empty, 1.52 Å from the Ta. The empty site of O is of kind 2 of 2, which has 3 Zr at 2.05 to 2.16 Å in the perfect crystal.", "largest_force_eV_per_Å": 0.03, "triplet_above_the_closed_shell_at_this_structure_and_k_point_eV": 0.2, "nearest_and_most_shifted_atoms": {"columns": "atom, x, y and z (Å from the defect's middle), Bader charge (e), and initial-state shift (eV; O 1s, Ta 4f and Zr 3d) from its own site in the perfect crystal, or for one of the defect's own atoms from its reference", "rows": ["Ta1 0.281 0.249 0.663 +1.22 -4.11", "Zr2 0.842 -1.627 -1.290 +1.93 -2.00", "O3 -1.283 1.503 0.970 -1.28 -0.32", "Zr4 -1.997 0.820 -0.915 +2.18 -1.44", "O5 -0.635 -1.045 1.951 -1.31 -0.31", "O6 2.170 -0.723 0.341 -1.36 -0.50", "O7 1.485 1.956 0.084 -1.36 -0.33", "O8 0.093 -1.054 -3.236 -1.32 -0.38", "O9 -0.869 -2.852 -1.652 -1.32 -0.50", "O10 1.185 1.941 2.775 -1.32 -0.91", "O11 -0.855 2.396 -1.668 -1.32 -0.48", "O12 -2.696 -0.660 -2.360 -1.38 -0.43", "O13 1.752 -0.768 3.054 -1.32 -0.99", "O14 -3.159 -0.704 0.276 -1.38 -0.38", "Zr15 3.020 0.790 -0.955 +2.51 -0.89", "O16 2.552 -0.686 -2.422 -1.38 -0.57", "Zr17 2.685 -2.198 1.694 +2.64 -0.68", "O18 1.572 -3.279 0.055 -1.37 -0.62", "Zr19 2.257 0.829 4.285 +2.64 -0.58"]}, "references": {"Ta_Zr(+1)": "One Ta lies on a 7-fold site of Zr, with 7 O at 1.94 to 2.22 Å."}, "primitive_cell_Å": ["5.1534 0.0000 -0.0098", "0.0000 5.2249 0.0000", "-0.8617 0.0000 5.2606"], "supercell_matrix": [[-1, -2, -1], [1, -2, 1], [-2, 1, 1]], "nearest_image_Å": 12.5}, "run_times": ["r²SCAN relaxation in VASP, with core levels and a triplet's single point, 2 runs (143 to 144 atoms): 1,235 to 1,634 s each on 16 vCPUs (AMD EPYC, Intel Xeon).", "r²SCAN relaxation of the perfect cell in VASP, with core levels and Bader charges (144 atoms): 405 s on 16 vCPUs (AMD EPYC).", "r²SCAN single point in VASP, and its Bader charges in critic2, 3 runs (143 to 144 atoms): 203 to 333 s each on 16 vCPUs (AMD EPYC).", "r²SCAN single points without a core hole and with each, in VASP, from a semilocal warm-up, 4 runs (143 to 144 atoms): 319 to 1,150 s each on 16 vCPUs (AMD EPYC).", "HSE06 single point without a core hole, in VASP, from a semilocal warm-up, 3 runs (143 to 144 atoms): 1,105 to 1,351 s each on 16 vCPUs (AMD EPYC).", "HSE06 single point with a core hole, in VASP, from a semilocal warm-up, 7 runs (143 to 144 atoms): 1,053 to 1,692 s each on 16 vCPUs (AMD EPYC).", "PBEsol single points without a core hole and with each, in VASP, from a semilocal warm-up, 4 runs (143 to 144 atoms): 239 to 621 s each on 16 vCPUs (AMD EPYC).", "PBEsol single point without a core hole, in VASP, from a semilocal warm-up (144 atoms): 140 s on 16 vCPUs (AMD EPYC)."]}